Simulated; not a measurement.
{"formula": "RuAl6", "space_group": "Cmcm", "property": "shifts of the vibrations at Γ with pressure", "method": {"name": "harmonic modes at Γ, from force constants by perturbation theory in r²SCAN, in cells with 2% less and more volume, with the shape and atoms relaxed", "program": "The DFT code, with our own scripts for the modes and their slopes", "known_error": "In our only test on a metal, Sb, the slope was nearly twice the measured one, while in 14 insulators without moments, half of 62 measured slopes, all under 10 cm⁻¹ per GPa, were met within 0.4."}, "notes": ["A Grüneisen parameter is −d ln ν/d ln V, and a slope is that times the frequency over the bulk modulus, both at zero pressure and 0 K.", "Under 50 cm⁻¹ neither a Grüneisen parameter nor a slope counts as a value, since a small error in the forces can change them much.", "In our tests, two codes' Grüneisen parameters differed by up to 0.15 for lines above 170 cm⁻¹, and mostly by up to 0.4 for those from 90 to 150, and none under 90 was compared. For a line near 90 cm⁻¹ that pressure softens fast, they were −5.9 and −4.4.", "The k-points can move a metal's low modes far: in our tests a denser mesh raised one by half in one metal, and made a large imaginary one real in another.", "Wavevectors q are in the reciprocal axes of the conventional cell."], "caution": "Some of these results are doubtful; see the notes after them.", "structure": {"cell": {"a": 7.463, "b": 6.514, "c": 8.934}, "sites": [["Ru", "4c", 0, 0.0353, 0.25], ["Al", "8e", 0.1805, 0, 0], ["Al", "8f", 0, 0.3577, 0.0988], ["Al", "8g", 0.1804, 0.7012, 0.25]], "relaxed_in": "r²SCAN", "starting_structure": "a calculated one from the Materials Project"}, "values": {"highest_mode_slope_cm-1_per_GPa": 5.4, "highest_mode_gruneisen_parameter": 1.44, "least_gruneisen_parameter_of_modes_from_50_cm-1": 0.9, "modes": [{"frequency_cm-1": 39, "symmetry": "B2g", "allowed_in": "Raman", "gruneisen_parameter": null, "slope_cm-1_per_GPa": null, "kinetic_energy_and_motion": "Al 100%"}, {"frequency_cm-1": 89, "symmetry": "B1g", "allowed_in": "Raman", "gruneisen_parameter": 1.8, "slope_cm-1_per_GPa": 1.3, "kinetic_energy_and_motion": "Al 92%"}, {"frequency_cm-1": 105, "symmetry": "Au", "allowed_in": "neither Raman nor infrared", "gruneisen_parameter": 3.2, "slope_cm-1_per_GPa": 2.8, "kinetic_energy_and_motion": "Al 100%"}, {"frequency_cm-1": 121, "symmetry": "B1u", "allowed_in": "infrared", "gruneisen_parameter": 0.9, "slope_cm-1_per_GPa": 0.9, "kinetic_energy_and_motion": "Al 79%, Ru 21%"}, {"frequency_cm-1": 125, "symmetry": "Ag", "allowed_in": "Raman", "gruneisen_parameter": 1.2, "slope_cm-1_per_GPa": 1.3, "kinetic_energy_and_motion": "Ru 62%, Al 38%"}, {"frequency_cm-1": 131, "symmetry": "B3g", "allowed_in": "Raman", "gruneisen_parameter": 1.9, "slope_cm-1_per_GPa": 2.0, "kinetic_energy_and_motion": "Al 93%"}, {"frequency_cm-1": 152, "symmetry": "B1g", "allowed_in": "Raman", "gruneisen_parameter": 1.3, "slope_cm-1_per_GPa": 1.6, "kinetic_energy_and_motion": "Al 66%, Ru 34%"}, {"frequency_cm-1": 157, "symmetry": "B1u", "allowed_in": "infrared", "gruneisen_parameter": 2.8, "slope_cm-1_per_GPa": 3.6, "kinetic_energy_and_motion": "Al 90%"}, {"frequency_cm-1": 162, "symmetry": "B3u", "allowed_in": "infrared", "gruneisen_parameter": 1.6, "slope_cm-1_per_GPa": 2.1, "kinetic_energy_and_motion": "Al 70%, Ru 30%"}, {"frequency_cm-1": 166, "symmetry": "B2g", "allowed_in": "Raman", "gruneisen_parameter": 2.2, "slope_cm-1_per_GPa": 3.0, "kinetic_energy_and_motion": "Al 100%"}, {"frequency_cm-1": 176, "symmetry": "B1g", "allowed_in": "Raman", "gruneisen_parameter": 1.42, "slope_cm-1_per_GPa": 2.0, "kinetic_energy_and_motion": "Al 61%, Ru 39%"}, {"frequency_cm-1": 190, "symmetry": "B3g", "allowed_in": "Raman", "gruneisen_parameter": 2.3, "slope_cm-1_per_GPa": 3.6, "kinetic_energy_and_motion": "Al 71%, Ru 29%"}, {"frequency_cm-1": 194, "symmetry": "Au", "allowed_in": "neither Raman nor infrared", "gruneisen_parameter": 1.78, "slope_cm-1_per_GPa": 2.8, "kinetic_energy_and_motion": "Al 100%"}, {"frequency_cm-1": 211, "symmetry": "B2u", "allowed_in": "infrared", "gruneisen_parameter": 1.09, "slope_cm-1_per_GPa": 1.9, "kinetic_energy_and_motion": "Al 65%, Ru 35%"}, {"frequency_cm-1": 217, "symmetry": "B3u", "allowed_in": "infrared", "gruneisen_parameter": 1.48, "slope_cm-1_per_GPa": 2.6, "kinetic_energy_and_motion": "Al 87%"}, {"frequency_cm-1": 219, "symmetry": "B1u", "allowed_in": "infrared", "gruneisen_parameter": 1.55, "slope_cm-1_per_GPa": 2.8, "kinetic_energy_and_motion": "Al 80%, Ru 20%"}, {"frequency_cm-1": 228, "symmetry": "B3g", "allowed_in": "Raman", "gruneisen_parameter": 1.36, "slope_cm-1_per_GPa": 2.5, "kinetic_energy_and_motion": "Ru 61%, Al 39%"}, {"frequency_cm-1": 233, "symmetry": "Ag", "allowed_in": "Raman", "gruneisen_parameter": 1.36, "slope_cm-1_per_GPa": 2.6, "kinetic_energy_and_motion": "Al 76%, Ru 24%"}, {"frequency_cm-1": 247, "symmetry": "B1g", "allowed_in": "Raman", "gruneisen_parameter": 1.89, "slope_cm-1_per_GPa": 3.9, "kinetic_energy_and_motion": "Al 89%"}, {"frequency_cm-1": 254, "symmetry": "B2u", "allowed_in": "infrared", "gruneisen_parameter": 1.6, "slope_cm-1_per_GPa": 3.3, "kinetic_energy_and_motion": "Al 87%"}, {"frequency_cm-1": 264, "symmetry": "Ag", "allowed_in": "Raman", "gruneisen_parameter": 1.56, "slope_cm-1_per_GPa": 3.4, "kinetic_energy_and_motion": "Al 96%"}, {"frequency_cm-1": 273, "symmetry": "B2u", "allowed_in": "infrared", "gruneisen_parameter": 1.64, "slope_cm-1_per_GPa": 3.7, "kinetic_energy_and_motion": "Al 99%"}, {"frequency_cm-1": 279, "symmetry": "B2g", "allowed_in": "Raman", "gruneisen_parameter": 1.86, "slope_cm-1_per_GPa": 4.3, "kinetic_energy_and_motion": "Al 100%"}, {"frequency_cm-1": 291, "symmetry": "B1g", "allowed_in": "Raman", "gruneisen_parameter": 1.7, "slope_cm-1_per_GPa": 4.1, "kinetic_energy_and_motion": "Al 99%"}, {"frequency_cm-1": 304, "symmetry": "B1u", "allowed_in": "infrared", "gruneisen_parameter": 1.77, "slope_cm-1_per_GPa": 4.4, "kinetic_energy_and_motion": "Al 100%"}, {"frequency_cm-1": 307, "symmetry": "B3u", "allowed_in": "infrared", "gruneisen_parameter": 1.84, "slope_cm-1_per_GPa": 4.7, "kinetic_energy_and_motion": "Al 82%, Ru 18%"}, {"frequency_cm-1": 309, "symmetry": "B2u", "allowed_in": "infrared", "gruneisen_parameter": 1.75, "slope_cm-1_per_GPa": 4.5, "kinetic_energy_and_motion": "Al 95%"}, {"frequency_cm-1": 312, "symmetry": "B2g", "allowed_in": "Raman", "gruneisen_parameter": 2.04, "slope_cm-1_per_GPa": 5.2, "kinetic_energy_and_motion": "Al 100%"}, {"frequency_cm-1": 327, "symmetry": "Au", "allowed_in": "neither Raman nor infrared", "gruneisen_parameter": 1.83, "slope_cm-1_per_GPa": 4.9, "kinetic_energy_and_motion": "Al 100%"}, {"frequency_cm-1": 328, "symmetry": "B2u", "allowed_in": "infrared", "gruneisen_parameter": 1.44, "slope_cm-1_per_GPa": 3.9, "kinetic_energy_and_motion": "Al 99%"}, {"frequency_cm-1": 333, "symmetry": "B3u", "allowed_in": "infrared", "gruneisen_parameter": 1.85, "slope_cm-1_per_GPa": 5.0, "kinetic_energy_and_motion": "Al 100%"}, {"frequency_cm-1": 342, "symmetry": "B1u", "allowed_in": "infrared", "gruneisen_parameter": 2.04, "slope_cm-1_per_GPa": 5.7, "kinetic_energy_and_motion": "Al 90%"}, {"frequency_cm-1": 342, "symmetry": "B3g", "allowed_in": "Raman", "gruneisen_parameter": 1.29, "slope_cm-1_per_GPa": 3.6, "kinetic_energy_and_motion": "Al 99%"}, {"frequency_cm-1": 347, "symmetry": "Ag", "allowed_in": "Raman", "gruneisen_parameter": 1.37, "slope_cm-1_per_GPa": 3.9, "kinetic_energy_and_motion": "Al 100%"}, {"frequency_cm-1": 355, "symmetry": "B1g", "allowed_in": "Raman", "gruneisen_parameter": 1.96, "slope_cm-1_per_GPa": 5.7, "kinetic_energy_and_motion": "Al 93%"}, {"frequency_cm-1": 369, "symmetry": "Ag", "allowed_in": "Raman", "gruneisen_parameter": 1.62, "slope_cm-1_per_GPa": 4.9, "kinetic_energy_and_motion": "Al 92%"}, {"frequency_cm-1": 383, "symmetry": "B2u", "allowed_in": "infrared", "gruneisen_parameter": 1.71, "slope_cm-1_per_GPa": 5.4, "kinetic_energy_and_motion": "Al 94%"}, {"frequency_cm-1": 432, "symmetry": "B3g", "allowed_in": "Raman", "gruneisen_parameter": 1.54, "slope_cm-1_per_GPa": 5.5, "kinetic_energy_and_motion": "Al 97%"}, {"frequency_cm-1": 458, "symmetry": "Ag", "allowed_in": "Raman", "gruneisen_parameter": 1.44, "slope_cm-1_per_GPa": 5.4, "kinetic_energy_and_motion": "Al 98%"}], "bulk_modulus_GPa": 122, "percent_change_of_axes_for_1_percent_of_volume": {"a": 0.28, "b": 0.33, "c": 0.39}}, "ground_state": {"method": "r²SCAN", "program": "dft", "energy_above_hull_meV_per_atom": 0, "magnetic_order": "none"}, "notes_on_the_results": {"notes": ["If it's really a metal, free electrons largely hide the infrared lines.", "Its harmonic spectrum, by frozen waves, leaves it unsettled whether any mode is imaginary. The lowest came out at 5i cm⁻¹ at q = (0, 0, 1/8)."]}, "run_times": {"this_property": ["r²SCAN relaxation in a fixed cell, 6 runs (14 atoms, 400 k-points): from 13 s (2 steps) to 19 s (3 steps) on 16 vCPUs (AMD EPYC), summing to 97 s.", "r²SCAN DFPT Γ-point phonons with their ground state, 3 runs (14 atoms, 400 k-points): 4.9 to 7.4 min each on 16 vCPUs (AMD EPYC), summing to 20 min.", "Together these used 5.7 vCPU-hours."]}}